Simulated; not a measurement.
{"formula": "Mg4TiN4", "space_group": "P-1", "property": "infrared spectrum", "method": {"name": "r²SCAN, from the harmonic vibrations at Γ and the Born charges", "program": "dft", "known_error": "In our tests of r²SCAN on 200 measured infrared and Raman lines of 41 crystals, half of the frequencies were within 1.6% and nine in ten within 7%, soft ones worst, but no intensity was compared with a measurement."}, "notes": ["By symmetry, the optical modes are 27Ag, seen in Raman spectra alone; and 24Au, seen in infrared spectra alone.", "Only a few kinds of bond are examined in naming a mode's motion, so it may also stretch others.", "The lines are at their harmonic, transverse frequencies. Stability away from Γ wasn't calculated. Intensities are areas, averaged over directions and for a mole of the formula as it's written. A relative one has the largest as 100, and is null where symmetry forbids the line. Only the main shares of the kinetic energy are given.", "The remaining notes are on the crystal's structure and ground state.", "The gap in r²SCAN is typically 20 to 30% too narrow, by our tests."], "caution": "Some of these results are doubtful; see the notes after them.", "structure": {"cell": {"a": 5.424, "b": 5.443, "c": 8.218, "alpha": 70.68, "beta": 83.59, "gamma": 68.87}, "sites": [["Mg", "2i", 0.2267, 0.3235, 0.2957], ["Mg", "2i", 0.2366, 0.5549, 0.9259], ["Mg", "2i", 0.242, 0.9793, 0.0867], ["Mg", "2i", 0.2548, 0.7401, 0.5028], ["Ti", "2i", 0.2222, 0.1072, 0.7301], ["N", "2i", 0.0063, 0.9148, 0.696], ["N", "2i", 0.01, 0.309, 0.8792], ["N", "2i", 0.3404, 0.3196, 0.5267], ["N", "2i", 0.4929, 0.8088, 0.8915]], "relaxed_in": "r²SCAN", "starting_structure": "a calculated one from the Materials Project"}, "values": {"infrared_active_lines": 24, "strongest_line_cm-1": 663, "its_intensity_km_per_mol": 1391, "total_intensity_km_per_mol": 9382, "highest_polar_longitudinal_frequency_cm-1": 823, "lines": [{"frequency_cm-1": 167, "symmetry": "Au", "relative_intensity": 3, "raman_active": false, "kinetic_energy": "Mg 65%, N 35%"}, {"frequency_cm-1": 181, "symmetry": "Ag", "relative_intensity": null, "raman_active": true, "kinetic_energy": "Mg 44%, Ti 33%, N 23%"}, {"frequency_cm-1": 210, "symmetry": "Ag", "relative_intensity": null, "raman_active": true, "kinetic_energy": "Mg 69%, N 19%"}, {"frequency_cm-1": 223, "symmetry": "Au", "relative_intensity": 5, "raman_active": false, "kinetic_energy": "Mg 86%"}, {"frequency_cm-1": 224, "symmetry": "Ag", "relative_intensity": null, "raman_active": true, "kinetic_energy": "Ti 39%, Mg 37%, N 24%"}, {"frequency_cm-1": 240, "symmetry": "Au", "relative_intensity": 2, "raman_active": false, "kinetic_energy": "Mg 78%"}, {"frequency_cm-1": 241, "symmetry": "Ag", "relative_intensity": null, "raman_active": true, "kinetic_energy": "Mg 74%, N 17%"}, {"frequency_cm-1": 250, "symmetry": "Ag", "relative_intensity": null, "raman_active": true, "kinetic_energy": "Mg 73%, Ti 19%"}, {"frequency_cm-1": 260, "symmetry": "Ag", "relative_intensity": null, "raman_active": true, "kinetic_energy": "Mg 56%, Ti 28%, N 16%"}, {"frequency_cm-1": 269, "symmetry": "Au", "relative_intensity": 3, "raman_active": false, "kinetic_energy": "Mg 74%, N 17%"}, {"frequency_cm-1": 270, "symmetry": "Ag", "relative_intensity": null, "raman_active": true, "kinetic_energy": "Mg 68%, Ti 18%"}, {"frequency_cm-1": 279, "symmetry": "Au", "relative_intensity": 2, "raman_active": false, "kinetic_energy": "Mg 76%, N 17%"}, {"frequency_cm-1": 285, "symmetry": "Ag", "relative_intensity": null, "raman_active": true, "kinetic_energy": "Mg 91%"}, {"frequency_cm-1": 301, "symmetry": "Au", "relative_intensity": 14, "raman_active": false, "kinetic_energy": "Mg 69%, N 20%"}, {"frequency_cm-1": 305, "symmetry": "Ag", "relative_intensity": null, "raman_active": true, "kinetic_energy": "Mg 62%, N 37%"}, {"frequency_cm-1": 305, "symmetry": "Au", "relative_intensity": 8, "raman_active": false, "kinetic_energy": "Mg 60%, N 32%"}, {"frequency_cm-1": 318, "symmetry": "Au", "relative_intensity": 7, "raman_active": false, "kinetic_energy": "Mg 62%, N 21%, Ti 17%"}, {"frequency_cm-1": 320, "symmetry": "Ag", "relative_intensity": null, "raman_active": true, "kinetic_energy": "Mg 78%"}, {"frequency_cm-1": 326, "symmetry": "Ag", "relative_intensity": null, "raman_active": true, "kinetic_energy": "Mg 82%"}, {"frequency_cm-1": 344, "symmetry": "Au", "relative_intensity": 23, "raman_active": false, "kinetic_energy": "Mg 74%, N 18%"}, {"frequency_cm-1": 349, "symmetry": "Ag", "relative_intensity": null, "raman_active": true, "kinetic_energy": "Mg 65%, N 20%"}, {"frequency_cm-1": 357, "symmetry": "Au", "relative_intensity": 18, "raman_active": false, "kinetic_energy": "Mg 53%, N 39%"}, {"frequency_cm-1": 362, "symmetry": "Ag", "relative_intensity": null, "raman_active": true, "kinetic_energy": "Mg 90%"}, {"frequency_cm-1": 363, "symmetry": "Au", "relative_intensity": 20, "raman_active": false, "kinetic_energy": "Mg 71%, N 15%"}, {"frequency_cm-1": 373, "symmetry": "Au", "relative_intensity": 40, "raman_active": false, "kinetic_energy": "Mg 62%, Ti 21%, N 17%"}, {"frequency_cm-1": 376, "symmetry": "Ag", "relative_intensity": null, "raman_active": true, "kinetic_energy": "Mg 69%, N 28%"}, {"frequency_cm-1": 395, "symmetry": "Ag", "relative_intensity": null, "raman_active": true, "kinetic_energy": "Mg 75%, N 18%"}, {"frequency_cm-1": 405, "symmetry": "Au", "relative_intensity": 31, "raman_active": false, "kinetic_energy": "Mg 48%, N 47%"}, {"frequency_cm-1": 408, "symmetry": "Au", "relative_intensity": 11, "raman_active": false, "kinetic_energy": "N 56%, Mg 29%, Ti 15%"}, {"frequency_cm-1": 424, "symmetry": "Au", "relative_intensity": 15, "raman_active": false, "kinetic_energy": "Mg 51%, N 37%"}, {"frequency_cm-1": 429, "symmetry": "Ag", "relative_intensity": null, "raman_active": true, "kinetic_energy": "Mg 72%, N 22%"}, {"frequency_cm-1": 438, "symmetry": "Au", "relative_intensity": 2, "raman_active": false, "kinetic_energy": "N 75%, Mg 20%"}, {"frequency_cm-1": 444, "symmetry": "Ag", "relative_intensity": null, "raman_active": true, "kinetic_energy": "N 74%, Mg 25%"}, {"frequency_cm-1": 460, "symmetry": "Au", "relative_intensity": 58, "raman_active": false, "kinetic_energy": "N 84%"}, {"frequency_cm-1": 462, "symmetry": "Ag", "relative_intensity": null, "raman_active": true, "kinetic_energy": "N 74%, Mg 15%"}, {"frequency_cm-1": 473, "symmetry": "Ag", "relative_intensity": null, "raman_active": true, "kinetic_energy": "N 89%"}, {"frequency_cm-1": 491, "symmetry": "Au", "relative_intensity": 10, "raman_active": false, "kinetic_energy": "N 84%"}, {"frequency_cm-1": 496, "symmetry": "Ag", "relative_intensity": null, "raman_active": true, "kinetic_energy": "N 90%"}, {"frequency_cm-1": 503, "symmetry": "Ag", "relative_intensity": null, "raman_active": true, "kinetic_energy": "N 88%"}, {"frequency_cm-1": 506, "symmetry": "Au", "relative_intensity": 36, "raman_active": false, "kinetic_energy": "N 65%, Mg 30%"}, {"frequency_cm-1": 545, "symmetry": "Ag", "relative_intensity": null, "raman_active": true, "kinetic_energy": "N 80%, Mg 18%"}, {"frequency_cm-1": 565, "symmetry": "Au", "relative_intensity": 100, "raman_active": false, "kinetic_energy": "N 79%"}, {"frequency_cm-1": 581, "symmetry": "Ag", "relative_intensity": null, "raman_active": true, "kinetic_energy": "N 91%"}, {"frequency_cm-1": 619, "symmetry": "Au", "relative_intensity": 85, "raman_active": false, "kinetic_energy": "N 81%, Ti 17%", "motion": "stretches Ti–N"}, {"frequency_cm-1": 633, "symmetry": "Ag", "relative_intensity": null, "raman_active": true, "kinetic_energy": "N 77%, Ti 19%", "motion": "stretches Ti–N"}, {"frequency_cm-1": 663, "symmetry": "Au", "relative_intensity": 100, "raman_active": false, "kinetic_energy": "N 80%, Ti 18%", "motion": "stretches Ti–N"}, {"frequency_cm-1": 689, "symmetry": "Ag", "relative_intensity": null, "raman_active": true, "kinetic_energy": "N 81%, Ti 17%", "motion": "stretches Ti–N"}, {"frequency_cm-1": 708, "symmetry": "Au", "relative_intensity": 80, "raman_active": false, "kinetic_energy": "N 78%, Ti 17%", "motion": "stretches Ti–N"}, {"frequency_cm-1": 753, "symmetry": "Ag", "relative_intensity": null, "raman_active": true, "kinetic_energy": "N 75%, Ti 23%", "motion": "stretches Ti–N"}, {"frequency_cm-1": 779, "symmetry": "Ag", "relative_intensity": null, "raman_active": true, "kinetic_energy": "N 99%", "motion": "stretches Ti–N"}, {"frequency_cm-1": 788, "symmetry": "Au", "relative_intensity": 2, "raman_active": false, "kinetic_energy": "N 95%", "motion": "stretches Ti–N"}]}, "ground_state": {"method": "r²SCAN", "program": "dft", "energy_above_hull_meV_per_atom": 34, "magnetic_order": "none"}, "notes_on_the_results": {"notes": ["The second strongest line, at 565 cm⁻¹, is 100% as strong as the strongest, so a small error could make them change places.", "The Born charges, as means over directions and each element's atoms, are 2.01 for Mg, 2.88 for Ti and −2.73 for N. A line's dipole needn't follow from the mean Born charges, since their principal values run from 1.23 to 2.66 for Mg, from 2.40 to 3.63 for Ti and from −4.13 to −1.99 for N."]}, "run_times": {"this_property": ["r²SCAN DFPT Γ-point phonons, permittivity and Born charges with their ground state (18 atoms, 75 k-points, further k-points of its own for the field's response): 61 s on 16 vCPUs (AMD EPYC)."]}}